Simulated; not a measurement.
{"formula": "Ca3Fe2O5Cl2", "space_group": "I4/mmm", "property": "Bader charges", "method": {"name": "r²SCAN+U+rVV10 (U = 2.5 eV on Fe), with Bader's analysis of the density", "program": "our DFT code", "known_error": "In our tests on over 100 crystals, our DFT code's and VASP's mean charges of an element differed by 0.01 e in the median, and by about 0.3 e at most, in perchlorates, where our DFT code's match a calculation with all the electrons."}, "notes": ["Sites are numbered by element in the order of the structure's list, and are given only where an element's atoms differ by 0.05 e or more.", "A Bader charge is not an oxidation state: in a salt it's usually smaller, and in an alloy it also counts how the atoms share the space.", "Our own script averages the atoms' charges, and gives any maximum of the density on a bond between two like atoms of a non-metal or metalloid to those atoms.", "The remaining notes are on the crystal's structure and ground state.", "In our tests on oxides, the gap in r²SCAN with a U missed measured ones by 0.5 eV on average, and was about as often too wide as too narrow.", "r²SCAN+U+rVV10 can choose the wrong magnetic order, or give one to a crystal that really has none."], "structure": {"cell": {"a": 3.859, "c": 22.872}, "sites": [["Ca", "2a", 0, 0, 0], ["Ca", "4e", 0, 0, 0.1554], ["Fe", "4e", 0, 0, 0.4179], ["O", "2b", 0, 0, 0.5], ["O", "8g", 0, 0.5, 0.0932], ["Cl", "4e", 0, 0, 0.2948]], "relaxed_in": "r²SCAN+U+rVV10 (U = 2.5 eV on Fe)", "starting_structure": "a calculated one from the Materials Project"}, "values": {"mean_charges_e": {"Ca": 1.61, "Fe": 1.84, "O": -1.38, "Cl": -0.82}, "charges_of_unlike_sites_e": {"Ca1": 1.65, "Ca2": 1.59}, "mean_basin_volumes_Å3": {"Ca": 12.4, "Fe": 7.5, "O": 13.1, "Cl": 26.5}}, "ground_state": {"method": "r²SCAN+U+rVV10", "program": "our DFT code", "energy_above_hull_meV_per_atom": 16, "magnetic_order": "antiferromagnetic"}, "run_times": {"this_property": ["Our DFT code, r²SCAN+U+rVV10 single point with Bader charges (24 atoms, 128 k-points, spin-polarised): 44 s on 16 vCPUs (AMD EPYC)."]}}